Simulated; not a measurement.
{"formula": "Ca2IrBiN", "space_group": "P4/mmm", "property": "optical response and colour of a metal", "method": {"name": "r²SCAN", "program": "dft", "known_error": "In our tests on 21 metals, its reflectance near 633 nm missed the measured one by 4 percentage points in the median, but by 19 to 28 in copper, TiN and AuAl₂, and in an earlier test by 38 in VN."}, "notes": ["The spectrum is that of independent particles, without local fields or spin–orbit coupling. The free electrons' damping isn't calculated, but taken as 0.1 eV. The transitions between bands are smeared by 0.1 eV, and their lifetimes, which would smooth peaks and dips, are left out.", "The lowest plasmon is taken as the first energy at which ε₁ rises through zero with an ε₂ under 2, or under 5 if that zero is sharp. The strongest peak of energy loss can lie far higher. Over 8 eV ε₁ often grazes zero, so the plasmon can be many eV wide, and another zero could have counted. Its energy hasn't been tested against measurement."], "values": {"unscreened_plasma_energy_of_free_electrons_eV": 5.57, "least_unscreened_plasma_energy_over_polarisations_eV": 3.74, "polarisation_of_plasmon_and_onset": "along c", "lowest_plasmon_eV": 14.53, "interband_onset_eV": null, "reflectance_percent": {"450 nm": 44, "550 nm": 49, "633 nm": 51, "650 nm": 51}, "permittivity_at_633_nm": {"ε1": -4.0, "ε2": 6.5}, "interband_ε2": {"0.5 eV": 39, "0.75 eV": 29, "1 eV": 15, "1.25 eV": 7.1, "1.5 eV": 6.2, "2 eV": 6.1, "3 eV": 6.4, "5 eV": 6.4}, "plasmonic_quality_−ε1/ε2_at_633_nm": 0.61, "colour_CIELAB": {"L*": 75, "a*": 1, "b*": 5, "C*": 5}, "sunlight_absorbed_by_an_opaque_piece_percent": 43, "daylight_through_a_10_nm_film_percent": 44, "width_of_hyperbolic_range_eV": 0.0, "absorption_of_a_small_sphere_in_water_um2_per_um3": {"400 to 700 nm": 22, "700 to 1350 nm": 9.7}, "mean_interband_ε2_from_800_to_2500_nm": 18}, "structure": {"cell": {"a": 5.427, "c": 3.713}, "sites": [["Ca", "2e", 0, 0.5, 0.5], ["Ir", "1a", 0, 0, 0], ["Bi", "1c", 0.5, 0.5, 0], ["N", "1b", 0, 0, 0.5]], "relaxed_in": "r²SCAN", "starting_structure": "a calculated one from the Alexandria database"}, "ground_state": {"method": "r²SCAN", "program": "dft", "energy_above_hull_meV_per_atom": 97, "magnetic_order": "none"}, "notes_on_the_results": {"notes": ["A reflectance is a flat surface's at normal incidence, and the colour is that of its mirror reflection in daylight. They and ε are means over polarisations. The film is free-standing, and the sunlight is AM1.5G. The sphere is far smaller than the wavelength, and a value for a range is a mean over photon energy.", "The crystal is so anisotropic that the film is calculated from the whole tensor of ε, and not from its mean. The film's value is the daylight that passes through flat grains which are much wider than the wavelength, averaged over all their orientations, for unpolarised light that falls face on. A single crystal 10 nm thick would pass 39 to 50%, depending on its orientation. A film whose grains are far smaller than its thickness would pass 45%, by Bruggeman's effective medium. We haven't tested either model of the grains against a measured film, and grains of a size between them can give a value outside both.", "The free electrons' plasma energy is 5.57 eV (3.7 across c and 8.1 along c). The plasmon is given for light polarised along c, where the crystal conducts best. That polarisation's ε₁ first rises through zero at 4.23 eV, but with an ε₂ of 3.7 that is too damped to count as a plasmon. With such a loss a zero counts only if its width is under a fifth of its energy, and this one's width is 1.73 eV. The lowest zero that is sharp, or has little loss, is the plasmon at 14.53 eV.", "Up to 8 eV, the mean ε₂ of the transitions between bands has local peaks of 8.3 at 3.3 eV and 7.0 at 4.8 eV. For light polarised along c, the ε₂ of the transitions between bands is already over 1 at 0.3 eV, the lowest energy that is looked at, so no onset is given. A clear window, in which it stays under 1 just above the plasmon, is looked for only where the plasmon lies under 5 eV.", "At 633 nm, by axis, ε is 3.0 + 7.5i across c and −18 + 4.5i along c. Depending on the polarisation, it reflects 32% across c and 90% along c, a contrast of 58 points.", "Between 0.5 and 5 eV, a small sphere of it in water absorbs with its most prominent peak at 3.76 eV, where its cross-section for each volume is 54 μm² per μm³ and ε is −1.6 + 3.6i for the polarisation that absorbs most. The sphere's plasmon needs ε₁ near −3.5 and a small ε₂.", "From 1.44 eV to 4.22 eV, ε₁ is negative for one polarisation and positive for another, and that is the widest of several such stretches. But to count as hyperbolic it has to be larger in size than ε₂ in both, and no such range is 0.05 eV wide. Within that stretch it comes nearest at 2.74 eV, where ε is 5.0 + 6.9i across c and −6.4 + 3.5i along c."]}, "run_times": {"this_property": ["r²SCAN single point with independent-particle optics (5 atoms, 512 k-points, 77 bands, k·p interpolation between the k-points): 54 s on 4 vCPUs (AMD EPYC)."]}}